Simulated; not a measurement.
{"formula": "Pb5(PO4)3Cl", "space_group": "P6_3/m", "property": "elastic stiffness", "method": {"name": "r²SCAN, from the stresses under strains of about 1% with the atoms relaxed, at 0 K", "program": "dft", "known_error": "In our tests of r²SCAN on semiconductors and insulators without moments, the bulk modulus was typically 6% from the measured one (167 crystals), and the shear modulus 4%, mostly too high (57)."}, "notes": ["The constants are the independent ones, in Voigt's notation, with x along a and y in the plane of a and b.", "The first three moduli are a polycrystal's, as Hill's means of Reuss's and Voigt's bounds, and they give the sound speeds and the Debye temperature. The hydrostatic bulk modulus is a single crystal's, in the limit of zero pressure. The minimum conductivity is Cahill's estimate of what vibrations alone would carry in the same solid fully disordered, at high temperature, and isn't the crystal's.", "An elastically stable crystal can still have unstable vibrations.", "The values leave out spin–orbit coupling.", "The remaining notes are on the crystal's structure and ground state.", "The gap in r²SCAN is typically 20 to 30% too narrow, by our tests.", "With spin–orbit coupling a gap in r²SCAN is usually too narrow, so it needn't be nearer the real one than the gap without."], "caution": "Some of these results are doubtful; see the notes after them.", "structure": {"cell": {"a": 10.041, "c": 7.312}, "sites": [["Pb", "4f", "1/3", "2/3", 0.0053], ["Pb", "6h", 0.257, 0.0108, 0.25], ["P", "6h", 0.4108, 0.3778, 0.25], ["O", "6h", 0.1417, 0.6549, 0.25], ["O", "6h", 0.5279, 0.1186, 0.25], ["O", "12i", 0.0889, 0.3612, 0.5798], ["Cl", "2b", 0, 0, 0]], "relaxed_in": "r²SCAN", "starting_structure": "a measured one from the Crystallography Open Database"}, "values": {"bulk_modulus_GPa": 57.6, "shear_modulus_GPa": 29.1, "young_modulus_GPa": 74.8, "poisson_ratio": 0.28, "elastically_stable": true, "elastic_constants_GPa": {"C11": 91.0, "C12": 28.7, "C13": 43.8, "C33": 111, "C44": 28.1}, "density_g_per_cm3": 7.06, "hydrostatic_bulk_modulus_GPa": 56.7, "bulk_modulus_bounds_GPa": [56.7, 58.4], "shear_modulus_bounds_GPa": [29.0, 29.3], "universal_anisotropy_index": 0.07, "bulk_over_shear_modulus": 1.98, "young_moduli_along_x_y_z_GPa": [72.0, 72.0, 79.1], "linear_compressibilities_along_x_y_z_per_TPa": [7.11, 7.11, 3.39], "longitudinal_sound_speed_km_per_s": 3.7, "transverse_sound_speed_km_per_s": 2.03, "mean_sound_speed_km_per_s": 2.27, "debye_temperature_K": 272, "minimum_lattice_thermal_conductivity_W_per_m_K": 0.7}, "measured": ["Measured: density 7.04 g/cm³ (pyromorphite, specific gravity of mineral).", "Measured: density 7.1 g/cm³ (pyromorphite).", "Measured: density 7.04 g/cm³ (pyromorphite)."], "ground_state": {"method": "r²SCAN", "program": "dft", "energy_above_hull_meV_per_atom": 0, "magnetic_order": "none"}, "notes_on_the_results": {"notes": ["The constants are rough, as the different strains' results disagree by up to 6 GPa.", "The remaining notes are on the crystal's structure and ground state.", "The ground state's band edges weren't searched for again with spin–orbit coupling, so its gap with that may be too wide."]}, "run_times": {"this_property": ["r²SCAN relaxation in a fixed cell for the elastic constants, 5 runs (42 atoms, 36 k-points): from 15 s (1 step) to 3.5 min (9 steps) on 16 vCPUs (Intel Xeon), summing to 7.6 min."]}}